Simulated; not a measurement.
{"formula": "Ca2CrWO6", "space_group": "P-1", "property": "relaxed structure and formation energy", "method": {"name": "r²SCAN+U (U = 1 eV on Cr and 3 eV on W)", "program": "dft", "known_error": "On oxides and halides with a U in our tests, it missed measured formation enthalpies by 0.03 eV per atom and volumes by 1% on average. Its competing phases and elements may have used any of our builds. Put on one zero, their energies agreed within 0.13 meV per atom in nine of ten, but about one magnetic run in fifty ended in another state."}, "notes": ["A learned potential took the relaxation's first steps, and DFT finished it. No distortion of lower symmetry was looked for, except any that an order of spins or orbitals brings, so the crystal may be unstable against one.", "The values with spin–orbit coupling rest on a further run, with no atom moved and the spins started along c. All the others leave it out.", "The hull is built from a list of measured and predicted phases of these elements, in the same method. Most of those were relaxed by a learned potential and then loosely by DFT, which in a few left the potential's cell as it was.", "The energies of the metals with a U, and of O₂, F₂ and Cl₂, each have a shift that is fitted to measured formation enthalpies.", "A label such as O1 counts that element's sites, in the structure's order.", "The formation energy is relative to fcc Ca, Cr's fitted energy, W's fitted energy and O₂'s fitted energy.", "Its gap is called direct or indirect in the zone of the magnetic cell, which is twice as large as the crystal's primitive cell and folds its bands.", "The formation energy isn't corrected for spin–orbit coupling.", "The gap in r²SCAN+U may be too narrow, but a U on Mo or W can also open a gap in a crystal that is really a metal.", "The magnetic orders were compared without spin–orbit coupling, which is strong on W, and can change which is lowest.", "r²SCAN+U can choose the wrong magnetic order, or give one to a crystal that really has none."], "caution": "Some of these results are doubtful; see the notes after them.", "structure": {"cell": {"a": 5.406, "b": 5.42, "c": 5.432, "alpha": 119.19, "beta": 119.31, "gamma": 90.79}, "sites": [["Ca", "2i", 0.2609, 0.7632, 0.5059], ["Cr", "1a", 0, 0, 0], ["W", "1e", 0.5, 0.5, 0], ["O", "2i", 0.158, 0.6608, 0.9164], ["O", "2i", 0.297, 0.202, 0.4967], ["O", "2i", 0.3068, 0.2035, 0.0013]], "relaxed_in": "r²SCAN+U (U = 1 eV on Cr and 3 eV on W)", "before_relaxation": {"source": "a calculated one from the Materials Project", "space_group": "P1", "cell": {"a": 5.51, "b": 5.515, "c": 5.533, "alpha": 91.36, "beta": 118.9, "gamma": 119.27}, "sites": [["Ca", "1a", 0, 0, 0], ["Ca", "1a", 0.0358, 0.537, 0.4995], ["Cr", "1a", 0.507, 0.2728, 0.7421], ["W", "1a", 0.5071, 0.7729, 0.2421], ["O", "1a", 0.0022, 0.5585, 0.056], ["O", "1a", 0.0092, 0.9905, 0.431], ["O", "1a", 0.4075, 0.4323, 0.994], ["O", "1a", 0.4814, 0.9601, 0.9254], ["O", "1a", 0.534, 0.589, 0.559], ["O", "1a", 0.5875, 0.1137, 0.4723]]}}, "values": {"formation_energy_eV_per_atom": -2.772, "energy_above_hull_meV_per_atom": 42, "band_gap_eV": 0.91, "gap_is_direct": true, "least_direct_gap_eV": 0.91, "density_g_per_cm3": 5.98, "volume_Å3_per_atom": 11.43, "magnetic_order": "antiferromagnetic", "kind_of_order_is_decided_in_this_method": true, "net_moment_μB_per_formula_unit": 0.0, "band_gap_with_spin_orbit_eV": 0.92, "dimensions_of_bonding": 3, "is_polar": false, "nearest_neighbours_Å": {"W–O": 1.91, "Cr–O": 1.97, "Ca–O": 2.3}, "neighbours": {"Ca": "11 O at 2.30 to 3.06 Å [1 more O at 3.16 Å]", "Cr": "6 O (4 at 1.97 and 2 at 1.98 Å) [CrO₆ octahedron]", "W": "6 O (2 at 1.91 and 4 at 2.00 Å) [WO₆ octahedron]", "O1": "1 Cr at 1.98 Å, 1 W at 2.00 Å (Cr–O–W 151°) and 3 Ca (1 at 2.30, 1 at 2.72 and 1 at 2.83 Å)", "O2": "1 Cr at 1.97 Å, 1 W at 2.00 Å (Cr–O–W 159°) and 4 Ca (2 at 2.40 to 2.41 and 2 at 3.02 to 3.03 Å)", "O3": "1 W at 1.91 Å, 1 Cr at 1.97 Å (W–O–Cr 156°) and 2 Ca at 2.46 Å"}, "shortest_distances_of_other_pairs_Å": {"Ca–Cr": 3.29, "Ca–W": 3.29, "Ca–Ca": 3.66, "Cr–W": 3.8}, "lowest_mixture_of_other_formulas": [{"formula": "CaCr2O4", "space_group": "Pnma", "share_of_atoms": 0.35, "formation_energy_eV_per_atom": -2.708, "structure_is_from": "the Materials Project"}, {"formula": "Ca3WO6", "space_group": "R-3", "share_of_atoms": 0.333, "formation_energy_eV_per_atom": -3.064, "structure_is_from": "the Materials Project"}, {"formula": "CaWO4", "space_group": "I4_1/a", "share_of_atoms": 0.3, "formation_energy_eV_per_atom": -2.815, "structure_is_from": "the Materials Project"}, {"formula": "W", "share_of_atoms": 0.017}], "energy_above_that_mixture_meV_per_atom": 42}, "notes_on_the_results": {"notes": ["The crystal's relaxation moved far from the starting structure.", "The crystal's relaxation began in space group P1 with 10 atoms in the primitive cell, and ended within 0.03 Å of the higher symmetry of space group P-1.", "Through its 11 O, Ca shares faces with 4 Ca, 3 Cr and 3 W, edges with 2 Ca, 1 Cr and 1 W, and corners with 10 Ca. Through its 6 O, Cr shares faces with 6 Ca, edges with 2 Ca, and corners with 6 W. Through its 6 O, W shares faces with 6 Ca, edges with 2 Ca, and corners with 6 Cr.", "Another structure of this formula, one from the Materials Project in space group P2_1/c, lies 18 meV per atom below the crystal. That structure has a formation energy of −2.789 eV per atom and 11.4 Å³ per atom, and is listed with 20 atoms in its primitive cell. On its own mesh of k-points, that structure's gap is 0.8 eV in r²SCAN+U (a full calculation may find another magnetic order, and a gap that differs by about 1 eV).", "The Ca₃WO₆ in the mixture lies 8 meV per atom below a measured form, which is in space group P2_1/c (COD 1563081).", "The lowest calculated mixture of competing phases rests on the fitted energy of W, with which that metal's compounds are usually off by 0.1 eV for each of its atoms, and seldom by over 0.3. Alloys and other metal-rich compounds of W are left out in r²SCAN+U, and one of them might lower the mixture.", "Occupations of the d shells' natural orbitals, out of 1 for each spin, with U = 1 eV on Cr and 3 eV on W: Cr, majority 0.98 × 2, 0.97, 0.30, 0.28 and minority 0.25, 0.23, 0.13, 0.11, 0.10; W, majority 0.97, 0.38, 0.35, 0.32, 0.31 and minority 0.36, 0.35, 0.29, 0.28, 0.24.", "The electrons with a U may settle in several states, and this is the lowest that a search found in this cell."]}, "run_times": {"relaxation_and_ground_state": ["The learned potential PET-OMat, first guess at the structure, which DFT may not use (10 atoms): 8 s on 4 vCPUs (Intel Xeon).", "r²SCAN+U single point, 13 runs: from 14 s (10 atoms, 108 k-points, light settings) to 42 s (10 atoms, 100 k-points, spin-polarised) on 4 vCPUs (AMD EPYC), summing to 5.7 min.", "r²SCAN+U single point, 19 runs (spin-polarised): from 10 s (20 atoms, 54 k-points, light settings) to 36 s (40 atoms, 48 k-points, light settings) on 16 vCPUs (AMD EPYC), summing to 6.0 min.", "r²SCAN+U search for the lowest filling of the orbitals, 2 runs (spin-polarised, light settings): 15 s (20 atoms, 12 k-points) and 1.7 min (10 atoms, 3×3×3 k-mesh) on 4 vCPUs (AMD EPYC).", "r²SCAN+U relaxation, 3 runs (spin-polarised): from 36 s (10 atoms, 7×7×7 k-mesh, 2 steps) to 84 s (20 atoms, 90 k-points, 11 steps) on 16 vCPUs (AMD EPYC), summing to 3.4 min.", "r²SCAN+U single point with band energies, 3 runs (20 atoms, spin-polarised): from 11 s (60 k-points, bands at 13 k-points) to 65 s (180 k-points, bands at 275 k-points) on 16 vCPUs (AMD EPYC), summing to 1.8 min.", "r²SCAN+U+SOC single point with band energies (20 atoms, 60 k-points, bands at 13 k-points): 49 s on 16 vCPUs (AMD EPYC).", "Together these used 3.7 vCPU-hours."]}}